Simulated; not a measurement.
{"reaction": "WBr6 + SiH4 → WHBr5 + SiH3Br", "what": "Exchange of Br in tungsten hexabromide with SiH4, giving the hydride and SiH3–Br, in the gas", "about": "Each species is calculated as one uncharged molecule in vacuum, in its lowest form found, whatever its form in a real solid, liquid or vapour. Molecules are chosen to fill series, and some have never been made.", "series": ["Exchange of X in WX6 with SiH4, giving the hydride and SiH3–X, in the gas", "Exchange of Br in WBr6 with a co-reactant, in the gas"], "method": {"program": "The DFT code, in Gaussian basis sets, with all electrons and scalar relativity (X2C).", "structures": "Shapes, conformers and spins were searched with the learned potential OrbMol-v2. The lowest few of each spin were then relaxed in PBE0-D3(BJ), which also gave the harmonic vibrations. That used x2c-TZVPPall on C and H, and the energies' basis on other atoms.", "energies": "Single points on those structures, each with a search for lower electronic states, in x2c-TZVPPall (quadruple zeta from K on) with added diffuse functions, and with no counterpoise correction. Open shells are unrestricted, and so is a singlet where that lowers it. Each species has the spin that is lowest in ωB97M-V, which is the main method. ωB97M(2) is a double hybrid.", "CCSD(T)": "On restricted Hartree–Fock orbitals, in x2c-TZVPPall, plus MP2's change on going to x2c-QZVPPall with added diffuse functions. Hf to Hg instead have cc-pwCVTZ-PP and cc-pwCVQZ-PP, with core potentials. The valence is correlated, with any shells just under it, and the rest is frozen. It isn't extrapolated to a complete basis.", "thermal_terms": "An ideal gas at 1 bar, of rigid rotors with PBE0-D3(BJ)'s unscaled harmonic vibrations. The entropy of modes under about 100 cm⁻¹ is damped by Grimme's formula. Only one conformer counts, so entropies and free energies of floppy molecules are rough. All the methods share these terms, and the spin–orbit shift.", "charges_and_bond_orders": "Intrinsic charges and spin populations come from the DFT code's own form of intrinsic atomic orbitals, and bond orders are Wiberg–Mayer indices in similar orbitals.", "spin_orbit_coupling": "Its shift is that of self-consistent two-component PBE0, in a triple-zeta basis with spin–orbit core potentials on heavy atoms. A light degenerate radical has its first-order lowering instead, and a free F, Cl or Br atom has its hydride's shift plus that lowering (an atom's from the DFT code's built-in PBE atom)."}, "check_against_measurements": "This reaction counts as unchecked, as the check had too few cases like it. On 30 measured exchange enthalpies (nearly all the mean, per ligand, of replacing all of a centre's halides, methyls or hydrides with HF or water), ωB97M-V is off by a mean of 5 kJ/mol (11%), and passes the marks that were set beforehand.", "check_of_the_search": "Of 139 random reactions that were searched again, with 2.5 times the effort and other random starts, 0 of 263 species and 2 of 32 saddles came out over 4 kJ/mol lower. The largest fall in a barrier was 41 kJ/mol (13%). The reaction enthalpies moved by a mean of 0.1 kJ/mol (0.04%). That leaves out 1 whose repeat hadn't ended.", "products_less_reactants": {"enthalpy_at_298_K_kJ_per_mol": {"ωB97M-V": -42.4, "PBE0-D3(BJ)": -17.8, "r²SCAN-D4": 0.1, "ωB97M(2)": -18.2, "CCSD(T)": -24.3}, "agreement": "The 5 values leave its sign open, as at least one is within 4 kJ/mol of zero. They span 42 kJ/mol, or 100% of ωB97M-V's.", "its_parts_kJ_per_mol": {"ωB97M-V electronic energy": -44.0, "spin–orbit shift": -1.2, "PBE0-D3(BJ) zero-point energy": 6.3, "heating to 298 K": -3.6}, "PBE0-D3(BJ)_entropy_at_298_K_J_per_mol_K": 57, "ωB97M-V_Gibbs_energy_at_1_bar_kJ_per_mol": {"298 K": -59, "500 K": -71, "700 K": -83}, "D3(BJ)_dispersion's_part_of_PBE0's_value_kJ_per_mol": 8.4}, "barrier": {"path": "One step, in the reactant's spin, in which one molecule of silane passes a hydrogen to the centre and takes the ligand, through a four-membered ring. No other mechanism was searched, and one may be faster.", "no_result": "The learned potential OrbMol-v2 found a saddle point, but neither PBE0-D3(BJ) nor ωB97M-V gave one from it that joins these reactants and products. That doesn't show that there is none."}, "species": [{"species": "WBr6", "name": "tungsten hexabromide", "formula": "Br6W", "spin": "singlet", "starts_relaxed": {"by the learned potential": 16, "by DFT, until clearly higher": 3}, "in_PBE0-D3(BJ)": {"bonds_to_the_centre": [{"ligand": "Br", "count": 6, "distances_Å": {"W–Br": 2.445}, "bond_order": 0.96, "relaxed_force_constant_N_per_m": 169, "ligand's_intrinsic_charge_e": -0.18}], "angles_degrees": {"Br–W–Br": [90, 180]}, "centre's_charge_e": {"intrinsic": 1.11, "Bader": 2.21}, "dipole_moment_D": 0.0, "highest_filled_level_eV": -8.17, "orbital_gap_eV": 3.1, "zero_point_energy_kJ_per_mol": 13.4, "entropy_at_298_K_J_per_mol_K": 474, "strongest_harmonic_infrared_bands_[cm⁻¹,km/mol]": [[114, 36], [249, 329]], "atoms_Å": "W 0.000 0.000 0.000; Br -1.670 -1.709 -0.521; Br 1.632 -1.170 -1.395; Br 1.670 1.708 0.521; Br -1.632 1.170 1.396; Br 0.726 -1.301 1.939; Br -0.726 1.301 -1.940"}}, {"species": "SiH4", "name": "silane", "formula": "H4Si", "smiles": "[SiH4]", "spin": "singlet"}, {"species": "WHBr5", "name": "pentabromohydridotungsten", "formula": "HBr5W", "spin": "singlet", "starts_relaxed": {"by the learned potential": 16, "by DFT, until clearly higher": 3}, "in_PBE0-D3(BJ)": {"bonds_to_the_centre": [{"ligand": "H", "count": 1, "distances_Å": {"W–H": 1.65}, "bond_order": 0.74, "relaxed_force_constant_N_per_m": 269, "ligand's_intrinsic_charge_e": -0.03}, {"ligand": "Br", "count": 2, "distances_Å": {"W–Br": 2.426}, "bond_order": 0.98, "relaxed_force_constant_N_per_m": 147, "ligand's_intrinsic_charge_e": -0.2}, {"ligand": "Br", "count": 1, "distances_Å": {"W–Br": 2.439}, "bond_order": 0.92, "relaxed_force_constant_N_per_m": 180, "ligand's_intrinsic_charge_e": -0.24}, {"ligand": "Br", "count": 1, "distances_Å": {"W–Br": 2.514}, "bond_order": 0.85, "relaxed_force_constant_N_per_m": 60, "ligand's_intrinsic_charge_e": -0.26}, {"ligand": "Br", "count": 1, "distances_Å": {"W–Br": 2.389}, "bond_order": 1.11, "relaxed_force_constant_N_per_m": 209, "ligand's_intrinsic_charge_e": -0.11}], "angles_degrees": {"Br–W–Br": [81, 86, 87, 91, 99, 105, 126, 134, 163], "Br–W–H": [64, 72, 74, 128, 139]}, "centre's_charge_e": {"intrinsic": 1.0, "Bader": 2.02}, "dipole_moment_D": 1.17, "highest_filled_level_eV": -7.6, "orbital_gap_eV": 3.0, "zero_point_energy_kJ_per_mol": 33.8, "entropy_at_298_K_J_per_mol_K": 473, "strongest_harmonic_infrared_bands_[cm⁻¹,km/mol]": [[232, 42], [251, 15], [265, 58], [274, 58], [787, 32]], "atoms_Å": "W 0.000 0.000 0.000; H -1.182 -0.031 1.151; Br 0.264 0.514 -2.356; Br 0.138 -2.193 1.014; Br 2.415 0.115 0.325; Br -2.289 -0.648 -0.813; Br -0.250 2.215 0.859"}}, {"species": "SiH3Br", "name": "bromosilane", "formula": "H3BrSi", "spin": "singlet", "starts_relaxed": {"by the learned potential": 16, "by DFT, until clearly higher": 3}, "in_PBE0-D3(BJ)": {"bonds_to_the_centre": [{"ligand": "H", "count": 3, "distances_Å": {"Si–H": 1.48}, "bond_order": 0.94, "relaxed_force_constant_N_per_m": 290, "ligand's_intrinsic_charge_e": -0.11}, {"ligand": "Br", "count": 1, "distances_Å": {"Si–Br": 2.217}, "bond_order": 0.96, "relaxed_force_constant_N_per_m": 234, "ligand's_intrinsic_charge_e": -0.28}], "angles_degrees": {"Br–Si–H": [108], "H–Si–H": [111]}, "centre's_charge_e": {"intrinsic": 0.62, "Bader": 2.69}, "dipole_moment_D": 1.25, "highest_filled_level_eV": -8.46, "orbital_gap_eV": 7.8, "zero_point_energy_kJ_per_mol": 67.2, "entropy_at_298_K_J_per_mol_K": 263, "strongest_harmonic_infrared_bands_[cm⁻¹,km/mol]": [[428, 40], [921, 284], [942, 96], [2240, 58], [2255, 161]], "atoms_Å": "Si 0.000 0.000 0.000; H -0.192 -1.029 -1.046; H -1.290 0.641 0.340; H 0.618 -0.595 1.205; Br 1.367 1.556 -0.791"}}], "run_times": ["search over shapes, conformers and spins, with the learned potential OrbMol-v2, 4 runs (5 to 7 atoms): 10 to 33 s each on 4 vCPUs (AMD EPYC).", "PBE0-D3(BJ) relaxations and vibrations, in the DFT code, 2 runs (7 atoms): 871 to 1,595 s each on 8 vCPUs (AMD EPYC).", "single points in four functionals, with PBE0's charges and bond orders, in the DFT code, 2 runs (7 atoms): 180 to 395 s each on 8 vCPUs (AMD EPYC).", "PBE0-D3(BJ) relaxations and vibrations, in the DFT code, 2 runs (5 atoms): 10 to 38 s each on 4 vCPUs (AMD EPYC).", "single points in four functionals, with PBE0's charges and bond orders, in the DFT code, 2 runs (5 atoms): 12 to 15 s each on 4 vCPUs (AMD EPYC).", "PBE0 single points without and with spin–orbit coupling, in the DFT code, 2 runs (7 atoms): 19 to 35 s each on 8 vCPUs (AMD EPYC).", "CCSD(T) in a triple-zeta basis, and MP2 in a quadruple-zeta one, in the DFT code (7 atoms): 25 s on one H200.", "PBE0 single points without and with spin–orbit coupling, in the DFT code, 2 runs (5 atoms): 2 to 5 s each on 4 vCPUs (AMD EPYC).", "CCSD(T) in a triple-zeta basis, and MP2 in a quadruple-zeta one, in the DFT code, 2 runs (5 atoms): 5 to 7 s each on 4 vCPUs (AMD EPYC).", "CCSD(T) in a triple-zeta basis, and MP2 in a quadruple-zeta one, in the DFT code (7 atoms): 481 s on 16 vCPUs (AMD EPYC).", "search for the saddle point, with the learned potential OrbMol-v2 (12 atoms): 124 s on 4 vCPUs (AMD EPYC).", "PBE0-D3(BJ) saddle search and vibrations, in the DFT code (12 atoms): 999 s on 16 vCPUs (AMD EPYC).", "ωB97M-V saddle search, relaxations and vibrations, in the DFT code (12 atoms): 409 s on 16 vCPUs (AMD EPYC)."]}